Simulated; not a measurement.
{"formula": "SbO(AsO4)", "space_group": "C2/c", "property": "refractive index and optical absorption", "method": {"name": "r²SCAN by independent particles, moved to HSE06's gap, without excitons, local fields, phonons or spin–orbit coupling", "program": "dft", "known_error": "In our tests on 54 crystals with direct gaps over 1.2 eV, it missed the refractive index measured below the gap by 3% on average, while Abbe numbers were about a quarter too high, and absorption near the edge was often only half the measured."}, "notes": ["If p, d or f levels of Sb form a band edge, spin–orbit coupling mixes them, which can brighten a weak or forbidden transition, though not one that parity forbids, and can shrink the spread between polarisations.", "The onsets share the error of HSE06's gap. In our tests on 31 oxides and halides of Zn, Cd, Ga, In, Ge, Sn or Sb, HSE06's gap was nearly always narrower than the measured one, by 0.55 eV on average.", "The remaining notes are on the crystal's structure and ground state.", "The gap in r²SCAN is typically 20 to 30% too narrow, by our tests."], "structure": {"cell": {"a": 6.75, "b": 8.569, "c": 7.14, "beta": 114.5}, "sites": [["Sb", "4a", 0, 0, 0], ["As", "4e", 0, 0.3209, 0.25], ["O", "4e", 0, 0.9178, 0.25], ["O", "8f", 0.1112, 0.2089, 0.1239], ["O", "8f", 0.1908, 0.4342, 0.4252]], "relaxed_in": "r²SCAN", "starting_structure": "a calculated one from the Open Quantum Materials Database"}, "values": {"refractive_index_at_long_wavelengths": 1.8, "electronic_permittivity": 3.23, "refractive_index_at_589_nm": 1.83, "refractive_index_at_589_nm_by_polarisation": {"along a": 1.81, "along b": 1.82, "perpendicular to the ab plane": 1.85}, "birefringence_at_long_wavelengths": 0.034, "birefringence_at_589_nm": 0.037, "abbe_number": 37, "onset_of_direct_absorption_at_1_per_μm_eV": 4.48, "onset_above_band_gap_eV": 0.48, "onset_of_direct_absorption_at_10_per_μm_eV": 5.15, "direct_absorption_at_589_nm_per_μm": 0, "efficiency_of_an_ideal_solar_cell_0.5_μm_thick_by_direct_absorption_percent": 0.0}, "ground_state": {"method": "r²SCAN", "program": "dft", "energy_above_hull_meV_per_atom": 9, "magnetic_order": "none"}, "notes_on_the_results": {"notes": ["Every transition is moved up by 1.13 eV, which makes the least direct gap 4.00 eV, as in HSE06. That is also its band gap.", "The transition across r²SCAN's least direct gap, at Γ, is forbidden or nearly so: its Kane energy 2|p|²/m is under 0.01 eV. The first transition at that point whose mean Kane energy is 1 eV or more lies 0.48 eV higher.", "Direct absorption that is under 1 per μm, but can still matter in a thick piece, begins at the least direct gap of 4.00 eV.", "Some polarisation reaches 1 per μm at 4.42 eV, and at 4.76 eV all of them do, a spread of 0.34 eV. The first polarisation lies at 37° from a and the last at 12° from c, 89° apart.", "Up to 11 eV, the mean ε₂, smoothed by 0.1 eV, has peaks of 1.8 at 6.6 eV and 2.1 at 8.2 eV.", "The remaining notes are on the crystal's structure and ground state.", "The crystal lies 9 meV per atom above another structure of this formula, one from the Materials Project in space group P2_12_12_1."]}, "run_times": {"this_property": ["HSE06 single point with band energies (14 atoms, 48 k-points, bands at 3 k-points): 18 s on 16 vCPUs (AMD EPYC).", "r²SCAN single point with independent-particle optics (14 atoms, 100 k-points, 102 bands, k·p interpolation between the k-points): 50 s on 4 vCPUs (AMD EPYC).", "r²SCAN single point with independent-particle optics (14 atoms, 100 k-points, 1 k-point for the optics, 23 empty bands): 18 s on 4 vCPUs (AMD EPYC).", "Together these used 9.3 vCPU-minutes."]}}